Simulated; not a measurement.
{"formula": "CsYCdSe3", "space_group": "Cmcm", "property": "an insulator's quasiparticle gap, as photoemission measures it", "method": {"name": "G₀W₀, starting from the crystal as relaxed in r²SCAN+rVV10", "program": "dft", "settings": {"start": "HSE06"}, "as_run": ["G₀W₀ from HSE06, by the DFT code, on the structure that r²SCAN+rVV10 relaxed in the DFT code, with the screening's full dependence on frequency and without spin–orbit coupling or phonons."], "by_quantity": ["band gap, least direct gap: G₀W₀ from HSE06"], "in_general": "One step of many-body perturbation theory corrects a starting functional's band edges for screened exchange and correlation. Excitons, phonons and spin–orbit coupling, which usually lower absorption edges, are left out. Started from r²SCAN it averaged 0.1 eV above 24 simple solids' measured gaps, and started from HSE06 0.3, scattering by 0.2. From r²SCAN, shallow filled d levels left gaps too narrow, by 1.4 eV in CuCl and 0.5 in ZnO, probably partly because our basis is incomplete. The DFT code calculates the quasiparticle levels. Our own scripts extrapolate them in plane waves and k-points, interpolate the corrections onto the crystal's denser bands, and for heavy atoms may estimate spin–orbit coupling from its effect in r²SCAN."}, "notes": ["G₀W₀ from HSE06, by the DFT code, on the structure that r²SCAN+rVV10 relaxed in the DFT code, with the screening's full dependence on frequency and without spin–orbit coupling or phonons."], "values": {"band_gap_by_G₀W₀_from_HSE06_in_eV": 3.91, "least_direct_gap_by_G₀W₀_from_HSE06_in_eV": 3.91, "excess_of_the_least_direct_gap_over_the_band_gap_by_G₀W₀_from_HSE06_in_eV": 0}, "structure": {"cell": {"a": 4.247, "b": 15.82, "c": 11.094}, "sites": [["Cs", "4c", 0, 0.2571, 0.25], ["Y", "4a", 0, 0, 0], ["Cd", "4c", 0, 0.5431, 0.25], ["Se", "4c", 0, 0.9407, 0.25], ["Se", "8f", 0, 0.379, 0.5444]], "relaxed_in": "r²SCAN+rVV10", "starting_structure": "a measured one from the Crystallography Open Database"}, "notes_on_the_results": {"notes": ["Band gap by G₀W₀: 3.91 eV, direct, at Γ. In r²SCAN+rVV10 the conduction-band bottom lies elsewhere, at the zone-boundary point k = (0, 1, 0). G₀W₀ puts the band there 0.14 eV above its own bottom. Here k is in the reciprocal axes of the conventional cell.", "In HSE06, G₀W₀'s two edge states lie 3.14 eV apart. With bare exact exchange in place of HSE06's exchange and correlation they would lie 8.8 eV apart, so screening takes back 4.9 eV. The quasiparticles' weights Z are 0.80 at the top and 0.83 at the bottom.", "Convergence: 20 k-points, with the screening and the empty bands cut off at 100 eV, give an unconverged 3.74 eV. Extrapolating the mesh, from 10 and 20 points, changes that by +0.01 eV. Extrapolating the basis, by runs with harder PAW files and cutoffs of up to 260 eV on a coarser mesh, from r²SCAN, and by a remainder that is fitted to higher cutoffs in small cells, changes it by +0.16 eV. The numerical error is about ±0.06 eV, mostly from the basis.", "Spin–orbit coupling narrows r²SCAN's gap by 0.10 eV."], "on_the_method": {"caveats": ["The numerical error is about ±0.06 eV, mostly from the basis."], "uncertainty_of_the_calculation": {"band gap": "0.06 eV"}}}, "run_times": {"this_calculation": ["G₀W₀@HSE06 quasiparticle energies with their ground state, 2 runs (12 atoms, 934 bands, 100 eV screening cutoff): 34 s (10 k-points) and 2.7 min (20 k-points) on 16 vCPUs (AMD EPYC).", "G₀W₀@r²SCAN quasiparticle energies with their ground state, 2 runs (12 atoms, 4 k-points): 46 s (934 bands, 100 eV screening cutoff) and 98 s (998 bands, 105 eV screening cutoff) on 4 vCPUs (AMD EPYC).", "G₀W₀@r²SCAN quasiparticle energies with their ground state (12 atoms, 4 k-points, 1,882 bands, 165 eV screening cutoff): 42 s on 16 vCPUs (AMD EPYC).", "G₀W₀@r²SCAN quasiparticle energies with their ground state (12 atoms, 4 k-points, 3,636 bands, 260 eV screening cutoff): 2.4 min on 60 vCPUs (AMD EPYC).", "r²SCAN+rVV10 single point with band energies (12 atoms, 24 k-points, bands at 8 k-points): 13 s on 4 vCPUs (AMD EPYC).", "r²SCAN single point, 2 runs (12 atoms): 15 s (24 k-points) and 19 s (120 k-points) on 4 vCPUs (AMD EPYC).", "r²SCAN single point with band energies (12 atoms, 24 k-points, bands at 49 k-points): 9 s on 16 vCPUs (Intel Xeon).", "r²SCAN single point with band energies (12 atoms, 24 k-points, bands at 8 k-points): 12 s on 4 vCPUs (AMD EPYC).", "r²SCAN+SOC single point with band energies (12 atoms, 24 k-points, with a search for the band edges over many further k-points): 56 s on 16 vCPUs (AMD EPYC).", "Together these used 4.0 vCPU-hours."]}}